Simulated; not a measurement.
{"formula": "CaTiNi2", "space_group": "P4/mmm", "property": "Bader charges", "method": {"name": "r²SCAN, with Bader's analysis of the density", "program": "our DFT code", "known_error": "In our tests on over 100 crystals, our DFT code's and VASP's mean charges of an element differed by 0.01 e in the median, and by about 0.3 e at most, in perchlorates, where our DFT code's match a calculation with all the electrons."}, "notes": ["A Bader charge is not an oxidation state: in a salt it's usually smaller, and in an alloy it also counts how the atoms share the space.", "Our own script averages the atoms' charges, and gives any maximum of the density on a bond between two like atoms of a non-metal or metalloid to those atoms.", "Electrons between the atoms, as in an electride, count as an atom's unless the density has a maximum there."], "values": {"mean_charges_e": {"Ca": 1.23, "Ti": 1.34, "Ni": -1.28}, "mean_basin_volumes_Å3": {"Ca": 13.8, "Ti": 10.2, "Ni": 20.5}}, "structure": {"cell": {"a": 3.089, "c": 6.818}, "sites": [["Ca", "1a", 0, 0, 0], ["Ti", "1b", 0, 0, 0.5], ["Ni", "2h", 0.5, 0.5, 0.3139]], "relaxed_in": "r²SCAN", "starting_structure": "a calculated one from the Alexandria database"}, "ground_state": {"method": "r²SCAN", "program": "our DFT code", "energy_above_hull_meV_per_atom": 131, "magnetic_order": "none"}, "run_times": {"this_property": ["Our DFT code, r²SCAN single point with Bader charges (4 atoms, 3,150 k-points): 32 s on 4 vCPUs (Intel Xeon)."]}}